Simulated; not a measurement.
{"formula": "LaCu2AlS4", "space_group": "I222", "property": "band gap", "method": {"name": "HSE06, without phonons or spin–orbit coupling, but for the values that name the coupling", "program": "dft", "known_error": "In our tests on 80 compounds of Cu or Ag, HSE06 missed the measured gap by 0.35 eV on average, and was usually too narrow."}, "notes": ["HSE06's band edges were sought on its k-mesh, at points where the ground state's bands lie at or near their edges, and where its own levels pointed to a narrower gap. So a place that symmetry doesn't fix is usually taken from those bands, and is only rough.", "Coordinates of k are in the reciprocal axes of the conventional cell."], "structure": {"cell": {"a": 6.307, "b": 6.649, "c": 7.507}, "sites": [["La", "2a", 0, 0, 0], ["Cu", "4j", 0, 0.5, 0.1818], ["Al", "2c", 0, 0, 0.5], ["S", "8k", 0.2088, 0.1925, 0.3276]], "relaxed_in": "r²SCAN", "starting_structure": "a calculated one from the Alexandria database"}, "values": {"band_gap_eV": 1.26, "gap_type": "indirect", "valence_top_at": "zone-boundary point k = (0, 0, 1)", "conduction_bottom_at": "near k = (0, 0.43, 0)", "least_direct_gap_eV": 1.43, "least_direct_gap_at": "zone-boundary point k = (0, 0, 1)", "band_gap_with_spin_orbit_eV": 1.24}, "ground_state": {"method": "r²SCAN", "program": "dft", "energy_above_hull_meV_per_atom": 78, "band_gap_eV": 0.63, "magnetic_order": "none"}, "notes_on_the_results": {"notes": ["The gap with spin–orbit coupling is HSE06's, less the 0.02 eV that the coupling takes from the gap in r²SCAN on this structure."]}, "run_times": {"this_property": ["HSE06 single point with band energies (8 atoms, 108 k-points, bands at 5 k-points): 23 s on 16 vCPUs (AMD EPYC).", "r²SCAN+SOC single point with band energies (8 atoms, 96 k-points, with a search for the band edges over many further k-points): 21 s on 16 vCPUs (AMD EPYC).", "Together these used 12 vCPU-minutes.", "Of these, the runs added for a study of the band edges with spin–orbit coupling (methods run: r²SCAN+SOC) used 5.6 vCPU-minutes.", "A calculation may also rest on runs that weren't added for it."]}}